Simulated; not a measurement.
{"formula": "Sc6NiRh2", "space_group": "Fmmm", "property": "Bader charges", "method": {"name": "r²SCAN, with Bader's analysis of an all-electron density by linearised augmented plane waves (LAPW), on the structure that was relaxed by PAW", "program": "The DFT code, after a first analysis in the DFT code", "known_error": "LAPW is used since a first analysis by PAW showed a very flat density between the atoms. There a small change of the density can create, remove or multiply the electrons outside the atoms, and the DFT code warns that even a small error or strain can change an atom's charge by over 1 e. We give no figure for LAPW's own error, and these values are for one functional, one volume and one k-mesh, and for its default basis. A larger basis can still change or remove a faint maximum."}, "notes": ["A Bader charge is not an oxidation state: in a salt it's usually smaller, and in an alloy it also counts how the atoms share the space.", "Our own script averages the atoms' charges, and gives any maximum of the density on a bond between two like atoms of a non-metal or metalloid to those atoms.", "Electrons between the atoms, as in an electride, count as an atom's unless the density has a maximum there.", "The remaining notes are on the crystal's structure and ground state.", "r²SCAN can give a metal moments that are too large, or that the real one lacks, and can choose the wrong order."], "values": {"mean_charges_e": {"Sc": 1.15, "Ni": -1.8, "Rh": -2.35}, "mean_basin_volumes_Å3": {"Sc": 14.4, "Ni": 24.5, "Rh": 29.4}, "electrons_outside_the_atoms_per_formula_unit": 0.37}, "structure": {"cell": {"a": 4.597, "b": 10.877, "c": 13.808}, "sites": [["Sc", "8h", 0, 0.3577, 0], ["Sc", "16m", 0, 0.1425, 0.166], ["Ni", "4a", 0, 0, 0], ["Rh", "8i", 0, 0, 0.3336]], "relaxed_in": "r²SCAN", "starting_structure": "a calculated one from the Alexandria database"}, "ground_state": {"method": "r²SCAN", "program": "dft", "energy_above_hull_meV_per_atom": 67, "magnetic_order": "ferromagnetic"}, "notes_on_the_results": {"notes": ["The density has maxima away from the nuclei, whose 0.37 electrons per formula unit belong to no atom.", "Those maxima are faint: on the way to a nearby nucleus the density falls by at most 0.5%. The charges of a formula unit's atoms add up to the electrons outside the atoms, and so depend on them too.", "No other run in this record confirms LAPW's figures.", "The LAPW run was spin-polarised, and its cell of 9 atoms ended with an absolute magnetisation of 4.37 μB, for the first analysis's 4.30."]}, "run_times": {"this_property": ["r²SCAN single point with Bader charges (9 atoms, 640 k-points, spin-polarised): 64 s on 16 vCPUs (Intel Xeon).", "r²SCAN all-electron LAPW single point with Bader charges (9 atoms, 640 k-points, spin-polarised): 8.2 min on 4 vCPUs (Intel Xeon).", "Together these used 50 vCPU-minutes."]}}